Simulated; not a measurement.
{"formula": "Cs2ZnGe3Se8", "space_group": "P2_12_12_1", "property": "relaxed structure and ground state", "method": {"name": "revPBE", "program": "dft", "in_general": "The crystal is relaxed with density functional theory in a plane-wave PAW code, using revPBE, a GGA functional, with spin. DFT starts from a learned potential's guess (PET-MAD or PET-OMat) where that lies near the starting structure, and from the starting structure too where the guess goes far. A few collinear magnetic orders are tried wherever a moment survives, and the relaxation keeps the starting symmetry unless such an order lowers it. All this is at 0 K, for perfectly ordered crystals, without zero-point energy, spin–orbit coupling, a Hubbard U or long-range dispersion forces."}, "values": {"volume_Å3_per_atom": 38.19, "density_g_per_cm3": 3.67, "formation_energy_eV_per_atom": -0.651, "band_gap_eV": 1.5, "least_direct_gap_eV": 1.5, "magnetic_order": "none"}, "structure": {"cell": {"a": 7.852, "b": 14.895, "c": 18.285}, "sites": [["Cs", "4a", 0.2338, 0.2223, 0.3438], ["Cs", "4a", 0.2488, 0.1251, 0.9397], ["Zn", "4a", 0.0086, 0.9889, 0.645], ["Ge", "4a", 0.0152, 0.5283, 0.3516], ["Ge", "4a", 0.2276, 0.5395, 0.6853], ["Ge", "4a", 0.2402, 0.5428, 0.0223], ["Se", "4a", -0.0028, 0.9228, 0.0447], ["Se", "4a", -0.0035, 0.9297, 0.2563], ["Se", "4a", 0.0112, 0.0939, 0.753], ["Se", "4a", 0.0152, 0.0878, 0.5321], ["Se", "4a", 0.2196, 0.3852, 0.6405], ["Se", "4a", 0.236, 0.1168, 0.147], ["Se", "4a", 0.2381, 0.381, 0.8526], ["Se", "4a", 0.2459, 0.3879, 0.066]], "relaxed_in": "revPBE", "starting_structure": "a measured one from the Crystallography Open Database", "before_relaxation": {"space_group": "P2_12_12_1", "cell": {"a": 7.576, "b": 12.619, "c": 17.654}, "sites": [["Cs", "4a", 0.2452, 0.1851, 0.3484], ["Cs", "4a", 0.2486, 0.1255, 0.9464], ["Zn", "4a", 0.0125, 0.9973, 0.6516], ["Ge", "4a", 0.0114, 0.5195, 0.3476], ["Ge", "4a", 0.2362, 0.549, 0.679], ["Ge", "4a", 0.2377, 0.5607, 0.0168], ["Se", "4a", 0.003, 0.8973, 0.0482], ["Se", "4a", 0.0045, 0.9037, 0.2612], ["Se", "4a", 0.0162, 0.1115, 0.7648], ["Se", "4a", 0.0212, 0.1159, 0.5392], ["Se", "4a", 0.2362, 0.367, 0.6411], ["Se", "4a", 0.2372, 0.1281, 0.1502], ["Se", "4a", 0.2383, 0.3751, 0.8447], ["Se", "4a", 0.241, 0.379, 0.0536]]}}, "measured": ["The calculation began from the structure of COD 4001807 (Morris et al., Chemistry of Materials, 2013, doi:10.1021/cm401817r)."], "notes_on_the_results": {"notes": ["Relaxed Cs₂ZnGe₃Se₈: space group P2_12_12_1, 56 atoms in the primitive cell, 38.19 Å³ per atom, 3.67 g/cm³", "Neighbours: Cs1 has 8 Se at 3.92 to 4.35 Å [1 more Se at 4.76 Å]. Cs2 has 9 Se at 3.79 to 4.54 Å, 1 Zn at 4.54 Å and 4 Ge at 4.57 to 4.76 Å [2 more Se at 5.33 to 5.40 Å]. Zn has 4 Se (2 at 2.52, 1 at 2.54 and 1 at 2.55 Å) [ZnSe₄ tetrahedron, angles 102 to 114°]. Ge1, Ge2 and Ge3 have 4 Se at 2.33 to 2.47 Å [GeSe₄ tetrahedron, angles 97 to 118°]. Se1, Se2 and Se5 have 2 Ge at 2.41 to 2.47 Å (83 to 103° apart) and 2 Cs at 3.99 to 4.35 Å. Se3 and Se6 have 1 Ge at 2.33 to 2.37 Å, 1 Zn at 2.52 to 2.55 Å (Ge–Se–Zn 99 to 108°) and 2 Cs at 3.79 to 3.93 Å. Se4 has 1 Ge at 2.34 Å, 1 Zn at 2.54 Å (Ge–Se–Zn 99°) and 3 Cs (1 at 4.04, 1 at 4.25 and 1 at 4.34 Å). Se7 has 1 Ge at 2.36 Å, 1 Zn at 2.52 Å (Ge–Se–Zn 105°) and 1 Cs at 4.13 Å. Se8 has 2 Ge at 2.44 Å (83° apart) and 3 Cs (1 at 3.91, 1 at 3.96 and 1 at 4.54 Å). The shortest Ge–Ge distance is 3.23 Å and Zn–Ge 3.69 Å.", "DFT ends in this structure from a learned potential's guess, which lay near the starting structure.", "Formation energy: −0.651 eV per atom, from bcc Cs (space group Im-3m), hcp Zn (space group P6_3/mmc), Ge (space group Fd-3m) and trigonal Se (space group P3_121).", "Magnetism: no moments survive from a start with parallel spins.", "Band gap (revPBE): 1.50 eV, direct, at Γ."]}, "run_times": {"this_calculation": ["The learned potential PET-MAD, first guess at the structure, which DFT may not use (56 atoms): 11 s on 4 vCPUs (Intel Xeon).", "revPBE single point (56 atoms, 6 k-points, spin-polarised): 38 s on 16 vCPUs (AMD EPYC).", "revPBE relaxation, 3 runs (56 atoms): from 68 s (6 k-points, 6 steps) to 79 s (24 k-points, 2 steps) on 16 vCPUs (AMD EPYC), summing to 3.6 min.", "revPBE single point with band energies, 2 runs (56 atoms, 6 k-points): 89 s (bands at 5 k-points) and 2.1 min (bands at 30 k-points) on 16 vCPUs.", "Together these used 2.1 vCPU-hours."]}}